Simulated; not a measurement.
{"step": "AlH3* → AlH2* + H*", "face": "Rh(111)", "about": "Part of a network of reactions for the thermal atomic layer deposition of Rh on itself. The slab was cut from the crystal at rev-vdW-DF2's lattice (a = 3.811 Å), and is 6.6 Å thick, with its lowest 50% of atoms held. In rev-vdW-DF2's tests of this slab with Cl, CO and an adatom, a finer k-mesh than the energies' moved an energy of adsorption by up to 0.01 eV (0.6%), a wider cell (where the site was the same) by 0.04 eV (2.1%), and more held layers by 0.06 eV (3.0%), where the percentages are of those energies' mean size. The clean slab has no moment in rev-vdW-DF2, but r²SCAN+rVV10 has a magnetic state that is 3 meV an atom lower, which isn't used.", "method": "Plane-wave PAW DFT in our DFT code. rev-vdW-DF2 made the structures and vibrations, from starts that learned potentials proposed, and r²SCAN+rVV10, optB88-vdW and RPBE are single points on those structures. optB88-vdW is close kin to rev-vdW-DF2, so their agreement shows little, and RPBE has no dispersion, so it binds large fragments too weakly. A star marks what is adsorbed. Each fragment is alone in its cell on a clean face, where a film that grows is crowded and rough. Energies are electronic, with no zero-point energy unless they say so. The slab is Rh64, with its lowest 32 atoms held, in a cell of 1.01 nm² by 22.5 Å, with a dipole correction. Its k-mesh is 2×2 shifted for structures and 3×3 shifted for energies, which are extrapolated from a Gaussian smearing of 0.2 eV. Each energy had a search for lower electronic states. rev-vdW-DF2's also tested for a magnet, and the other methods have spin only where it found one. Wavenumbers are with the slab held still, so by the reduced mass the stretch of a bond to one of its atoms is too low, by up to about half where that atom is much the lighter. Reactants and products are each at their lowest found, and apart, from runs that aren't among those timed here. Free molecules and solids were relaxed in rev-vdW-DF2 too, in cells and meshes of their own, and each method has one cutoff for them and the slab. Atoms count as bonded within 1.22 times the sum of their covalent radii plus 0.1 Å, and hollows of different stacking aren't told apart.", "search": "The learned potential PET-MAD began 18 scans and 40 guesses with the bonds half made, and refined the lowest, which it also tried at 24 other places. Another learned potential climbed from 32 copies of the lowest tops. DFT tried 2 of the lowest paths, and a lower one may exist. Moves between sites and conformers are taken to be faster than the step. One calculator jumped between all these structures, which is the likely cause of any warning on its trajectory's energy.", "known_errors": ["Against 15 barriers of small molecules on Ru, Rh, Ir and NiAl, derived from measurements (three are those of functionals that match molecular beams, one of them RPBE), the mean absolute error was 0.41 eV (46% of the mean size) in rev-vdW-DF2, 0.50 (55%) in r²SCAN+rVV10, 0.35 (39%) in optB88-vdW and 0.16 (18%) in RPBE. On average rev-vdW-DF2 put the 7 from the gas 0.56 eV (77%) too low, the 5 splittings on the surface 0.29 eV (31%) too low and the 3 recombinations 0.28 eV (22%) too high. In rev-vdW-DF2, 29 differences between them of over 0.2 eV (0.87 on average) were 58% off, and 86% had the right sign. So rev-vdW-DF2 missed our pass mark (0.2 eV and 25%, with differences under 50% off and 85% right in sign). RPBE met it. Trends between faces are barely tested. No measured case had a halogen, a precursor or a large ligand, or was on Mo or a silicide.", "In all 26 whole reactions that were checked against tabulated enthalpies (of metal halides, carbonyls and RuO₄), all four methods put the way from the gaseous precursor to the film too far uphill, by a mean 1.6 to 1.9 eV a molecule (47% to 57% of the mean size). Their spread doesn't show this error, and how it's shared among the steps is unknown.", "A random 162 steps were searched again on PET-MAD alone, about three times as hard and from another seed. In rev-vdW-DF2 its top was over 0.1 eV lower (about 14% of a typical barrier) in 24, and that much higher in 11. Only 10 of the lower ones were converged saddles that lead to the products, and those were at most 0.5 eV lower.", "As a test of the program alone, VASP made r²SCAN+rVV10 single points on the same structures for 1099 steps of smaller fragments without spin. Its barriers differed from our DFT code's by a mean 0.004 eV (0.6% of their mean size), and by at most 0.03."], "outcome": "The top is a saddle that was converged on DFT's forces, with a negative curvature along its mode. DFT relaxations from its two sides gave the structures before and after it. Those could stop at 0.05 eV/Å, so either may be a shelf and no true minimum. The Al–H distance is already 2.03 Å in the minimum before this saddle, which is past what counts as a bond. DFT also followed that first stretch, and its top lies 0.02 eV lower in rev-vdW-DF2, though that is no converged saddle.", "top_above_the_reactants_eV": {"rev-vdW-DF2": 0.03, "r²SCAN+rVV10": 0.05, "optB88-vdW": 0.05, "RPBE": 0.05, "range": "0.02 eV, of values near zero (0.02 eV without RPBE)"}, "top_above_the_free_molecule_eV": {"rev-vdW-DF2": -3.71, "r²SCAN+rVV10": -4.19, "optB88-vdW": -3.54, "RPBE": -3.05, "range": "1.14 eV, 31% of their mean size (0.65 eV without RPBE)", "signs": "agree"}, "reaction_energy_eV": {"rev-vdW-DF2": -0.07, "r²SCAN+rVV10": -0.04, "optB88-vdW": -0.04, "RPBE": -0.04, "range": "0.03 eV, of values near zero (0.03 eV without RPBE)", "signs": "agree"}, "rates": {"about": "By transition-state theory, at kT/h over the highest in free energy of the top and the two sides, with no tunnelling, diffusion or count of equivalent paths. Where two fragments meet, a constant is per site, and is to be multiplied by both coverages. The adsorbate's atoms vibrate harmonically on a rigid slab, with imaginary modes and those under 50 cm⁻¹ raised to that, which understates the entropy of what is loosely bound.", "°C": [200, 300, 400], "forward": {"rev-vdW-DF2_zero_point_change_to_the_top_eV": -0.04, "rev-vdW-DF2_prefactor_over_the_top_at_300_°C_per_s": "1.2e+13", "log10_rate_constant_per_s": {"rev-vdW-DF2": [13.0, 13.1, 13.1], "r²SCAN+rVV10": [13.0, 13.0, 13.1], "optB88-vdW": [13.0, 13.0, 13.1], "RPBE": [12.9, 13.0, 13.1], "range": [0.1, 0.1, 0.0], "range_without_RPBE": [0.0, 0.1, 0.0]}}, "backward": {"rev-vdW-DF2_zero_point_change_to_the_top_eV": -0.03, "rev-vdW-DF2_prefactor_over_the_top_at_300_°C_per_s": "1.7e+13", "log10_rate_constant_per_s": {"rev-vdW-DF2": [12.3, 12.5, 12.7], "r²SCAN+rVV10": [12.5, 12.7, 12.9], "optB88-vdW": [12.5, 12.7, 12.8], "RPBE": [12.5, 12.7, 12.8], "range": [0.2, 0.2, 0.2], "range_without_RPBE": [0.2, 0.2, 0.2]}}, "from_the_gas": {"about": "Of an ideal gas that is trapped at every collision, and then either leaves or takes this step, on 15 sites a nm².", "collisions_per_site_and_s_at_10_Pa": [15000.0, 13000.0, 12000.0], "log10_chance_per_collision": {"rev-vdW-DF2": [0.0, 0.0, 0.0], "r²SCAN+rVV10": [0.0, 0.0, 0.0], "optB88-vdW": [0.0, 0.0, 0.0], "RPBE": [0.0, 0.0, 0.0], "range": [0.0, 0.0, 0.0], "range_without_RPBE": [0.0, 0.0, 0.0]}}}, "in_rev-vdW-DF2": {"apart": {"AlH3*": "Al to 3 Rh; H to 1 Rh (×2)", "AlH2*": "Al to 3 Rh; H to 1 Rh", "H*": "H to 3 Rh"}, "along_the_path": {"before": {"eV_against_the_top_on_the_structures_mesh": -0.02, "parting_Al1–H4_Å": 2.03, "bonded": "Al to 3 Rh; H to 1 Rh (×2)"}, "top": {"eV_against_the_top_on_the_structures_mesh": 0.0, "parting_Al1–H4_Å": 2.37, "bonded": "Al to 3 Rh; H to 1 Rh (×2)"}, "after": {"eV_against_the_top_on_the_structures_mesh": -0.14, "parting_Al1–H4_Å": 3.26, "bonded": "Al to 3 Rh; H to 1 Rh; H to 3 Rh"}}, "at_the_top": {"bonds_to_the_slab_Å": {"Al1–Rh(s)": [2.44, 2.47, 2.48], "H2–Rh(s)": [1.61], "H4–Rh(s)": [1.61]}, "own_bonds_Å": {"Al1–H3": 1.58}, "bader_charge_e": 0.98, "bader_charges_e": {"Al1": 2.02, "H2": -0.23, "H3": -0.68, "H4": -0.13}, "work_function_eV": {"clean": 5.43, "with_it": 5.37}, "d_band_centre_of_the_bonded_atoms_when_clean_eV": -1.77, "largest_move_of_a_slab_atom_Å": 0.13, "wavenumbers_cm-1": "362i 152 165 197 282 331 424 459 559 1822 1840 1892", "structure_Å": "Al1 0.00 0.00 1.94; H2 -0.08 2.02 1.68; H3 0.06 -0.10 3.52; H4 -2.21 -0.73 1.48; Rh(s) -1.40 -0.75 0.09; Rh(s) 1.39 -0.76 0.03; Rh(s) 0.00 1.66 0.11"}}, "notes": ["No barrier was sought between the gas and its adsorbed state."], "notes_on_the_results": {"doubts": ["AlH2* is 0.18 eV higher in rev-vdW-DF2 in the lowest pose found with no bond past the usual limit."]}, "run_times": ["a search for a fragment's poses with the learned potential PET-MAD (68 atoms): 220 s on 16 vCPUs (Intel Xeon).", "a search for a step's saddles with the learned potential PET-MAD (68 atoms): 855 s on 16 vCPUs (Intel Xeon).", "rev-vdW-DF2 search for a saddle and its ends in our DFT code, with the learned potential PET-MAD choosing the steps, 2 runs (68 atoms): 219 to 345 s each on 16 vCPUs (AMD EPYC).", "rev-vdW-DF2 relaxation of a slab in our DFT code (64 atoms): 27 s on 16 vCPUs (AMD EPYC).", "rev-vdW-DF2 single point on a slab in our DFT code, with a search for lower electronic states, 3 runs (64 to 68 atoms): 21 to 254 s each on 16 vCPUs (AMD EPYC).", "r²SCAN+rVV10 single point on a slab in our DFT code, with a search for lower electronic states, 2 runs (64 to 68 atoms): 103 to 160 s each on 16 vCPUs (AMD EPYC).", "optB88-vdW single point on a slab in our DFT code, with a search for lower electronic states, 2 runs (64 to 68 atoms): 42 to 43 s each on 16 vCPUs (AMD EPYC).", "RPBE single point on a slab in our DFT code, with a search for lower electronic states, 2 runs (64 to 68 atoms): 26 to 34 s each on 16 vCPUs (AMD EPYC).", "searches for saddles and their ends with a learned potential, and not DFT (68 atoms): 20 s on one shared H100.", "rev-vdW-DF2 force constants of an adsorbate by finite differences in our DFT code (68 atoms): 316 s on 16 vCPUs (AMD EPYC)."]}